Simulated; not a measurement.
{"formula": "Sc3V2Si3", "space_group": "P6_3/mcm", "property": "orbital make-up of the electronic states", "method": {"name": "r²SCAN, with Löwdin's projections of the states", "program": "our DFT code", "known_error": "In our tests on 61 crystals, our DFT code and VASP agreed within 0.05 eV on a centre and 1 point on a share nine times in ten, but another choice of orbitals often changes a share by 10 to 60% of itself, and typically moves a centre by 0.1 eV, or by 0.3 for an early metal's d and 0.7 for a metal's p."}, "notes": ["Our DFT code projects the states on free atoms' orbitals, made orthogonal by Löwdin's method, and our own script averages over energy, so counts and shares are approximate.", "A shell's centre is the mean energy of the middle 80% of its filled states, over all its element's atoms, and its marks are the means around their 10% and 90% points. Its count includes its share of the bonds, so a formally empty shell has one too.", "Energies are from the Fermi level, and states are counted down to −17 eV. A shell may have gaps between its marks, so its centre is a mean and needn't be a level. Weight in a distant band can pull a mark far out, and the centre too.", "Densities of states are of both spins, and are converged to about 5%, except beside narrow peaks and in dips. Those at the Fermi level are averaged over about 0.1 eV, so beside a steep edge they take in its tail.", "The rest of the states lies in shells that aren't named, such as most elements' outer s, or in no orbital, as between the atoms. Most metals' empty p shells aren't projected on, so their neighbours' counts and shares take in part of that weight.", "The d shell of Sc is wide enough to take in part of the neighbours' states, so its weight in the filled states and at the Fermi level can be too high."], "caution": "The crystal's structure or ground state is in some doubt; see the notes after the results.", "values": {"filled_shells": {"Sc 3d": {"electrons_per_atom": 2.0, "centre_eV": -1.48, "lower_mark_eV": -5.3, "upper_mark_eV": -0.2}, "V 3d": {"electrons_per_atom": 3.9, "centre_eV": -1.55, "lower_mark_eV": -3.9, "upper_mark_eV": -0.4}, "Si 3p": {"electrons_per_atom": 3.2, "centre_eV": -2.72, "lower_mark_eV": -5.1, "upper_mark_eV": -1.0}}, "states_at_the_fermi_level_per_eV_per_atom": 0.29, "mean_states_per_eV_per_atom_in_ranges_from_the_fermi_level": {"−1.5 to 0 eV": 0.91, "−0.3 to 0 eV": 0.67, "0 to 0.3 eV": 0.29, "0 to 1.5 eV": 0.57}, "shares_at_the_fermi_level_percent": {"Sc 3d": 48, "V 3d": 34, "Si 3p": 9, "the rest": 8}, "states_at_the_fermi_level_per_eV_per_atom_of_its_element": {"Sc 3d": 0.37, "V 3d": 0.39, "Si 3p": 0.072}}, "structure": {"cell": {"a": 7.668, "c": 5.23}, "sites": [["Sc", "6g", 0.2448, 0, 0.25], ["V", "4d", "1/3", "2/3", 0], ["Si", "6g", 0.5977, 0, 0.25]], "relaxed_in": "r²SCAN", "starting_structure": "a calculated one from the Materials Project"}, "ground_state": {"method": "r²SCAN", "program": "our DFT code", "energy_above_hull_meV_per_atom": 25, "magnetic_order": "antiferromagnetic"}, "notes_on_the_results": {"notes": ["Within 1.5 eV of the Fermi level the density of states, per eV and atom and averaged over about 0.1 eV, is highest (1.09) at −1.00 eV. It stays above half of that from −1.78 to −0.08 eV, which reaches beyond those 1.5 eV. Within 1.5 eV of the Fermi level it is lowest (0.20) at +0.10 eV.", "The remaining notes are on the crystal's structure and ground state.", "Only some starts reach its moments, and DFT often gives such a metal moments that the real one lacks, so this one's may not be real.", "In its magnetic order, a distortion shifts atoms by up to 0.01 Å, which is averaged out in the structure that is given."]}, "run_times": {"this_property": ["Our DFT code, r²SCAN single point with density of states (32 atoms, 105 k-points, 585-point k-mesh for the density of states, spin-polarised): 1.9 min on 16 vCPUs (AMD EPYC)."]}}